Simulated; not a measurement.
{"formula": "AgBi2CuO2Se2", "space_group": "P-4m2", "property": "electronic permittivity and Born charges", "method": {"name": "HSE06 perturbation theory, with the ions held, on the structure from r²SCAN", "program": "dft", "known_error": "In our tests of HSE06 on 19 crystals without moments, the electronic permittivity was typically 2% from the measured one, and at worst 35% too low."}, "notes": ["The indices and the reflectance, at normal incidence, hold well below the gap and above the vibrations, and the polarisability is by Clausius and Mossotti's relation. A single permittivity is a mean over directions, and the single index and the reflectance follow from the mean electronic permittivity. The principal indices are listed lowest first, and the birefringence is their spread.", "Tensors have x along a and y in the plane of a and b, and a Born tensor is that of the atom at its site's listed position, with a row for each direction of the field. An element's sites are numbered in the structure's order.", "The remaining notes are on the crystal's structure and ground state.", "r²SCAN binds monovalent Cu in oxides too weakly against divalent Cu and the metal, by about 0.1 eV for each Cu atom in our test against measurement. So it makes Cu₂O unstable against CuO and Cu, though the real one is stable.", "The ground state's two gaps alone don't show whether spin–orbit coupling has inverted the bands.", "r²SCAN puts Cu's and Ag's filled d levels too high, so such a compound's gap is typically 0.6 to 1.1 eV too narrow, and can close.", "With spin–orbit coupling a gap in r²SCAN is usually too narrow, unless the bands are inverted, so it needn't be nearer the real one than the gap without."], "caution": "Some of these results are doubtful; see the notes after them.", "structure": {"cell": {"a": 3.949, "c": 9.36}, "sites": [["Ag", "1a", 0, 0, 0], ["Bi", "2g", 0, 0.5, 0.367], ["Cu", "1b", 0.5, 0.5, 0], ["O", "1c", 0.5, 0.5, 0.5], ["O", "1d", 0, 0, 0.5], ["Se", "2g", 0, 0.5, 0.8104]], "relaxed_in": "r²SCAN", "starting_structure": "a calculated one from the Open Quantum Materials Database"}, "values": {"electronic_permittivity": 10.4, "refractive_index": 3.23, "principal_refractive_indices": [3.108, 3.285, 3.285], "birefringence": 0.176, "reflectance_below_the_gap": 0.278, "electronic_polarisability_Å3_per_formula_unit": 26.4, "electronic_permittivity_tensor": [[10.8, 0, 0], [0, 10.8, 0], [0, 0, 9.66]], "born_charges_e": [{"site": "Ag", "mean": 1.19, "tensor": [[1.15, 0, 0], [0, 1.15, 0], [0, 0, 1.26]]}, {"site": "Bi", "mean": 6.07, "tensor": [[6.29, 0, 0], [0, 6.29, 0], [0, 0, 5.64]]}, {"site": "Cu", "mean": 1.34, "tensor": [[1.28, 0, 0], [0, 1.28, 0], [0, 0, 1.45]]}, {"site": "O1", "mean": -4.14}, {"site": "O2", "mean": -4.14, "tensor": [[-4.13, 0, 0], [0, -4.13, 0], [0, 0, -4.17]]}, {"site": "Se", "mean": -3.19, "tensor": [[-3.44, 0, 0], [0, -3.3, 0], [0, 0, -2.84]]}]}, "ground_state": {"method": "r²SCAN", "program": "dft", "energy_above_hull_meV_per_atom": 27, "magnetic_order": "none"}, "notes_on_the_results": {"notes": ["Those differ slightly, which adds to the error of any difference between the runs, and can by itself fail a check.", "The field's first k-mesh was too coarse, so HSE06's response is from a finer one.", "Where the gap without exact exchange is narrow or closed, as it is here, HSE06's electronic permittivity can be far off. In our test on PbS, as HSE06 relaxed it, it was 24% too low.", "Spin–orbit coupling may invert the bands, and these values, which leave it out, could then be far off.", "The structure's stability wasn't tested in HSE06. In r²SCAN a vibration at Γ is imaginary, at 46i cm⁻¹."]}, "run_times": {"this_property": ["HSE06 single point (8 atoms, 64 k-points): 26 s on 16 vCPUs (Intel Xeon).", "HSE06 DFPT permittivity and Born charges with their ground state (8 atoms, 64 k-points): 5.3 min on 16 vCPUs (Intel Xeon).", "r²SCAN DFPT permittivity and Born charges with their ground state (8 atoms, 64 k-points): 2.9 min on 4 vCPUs (Intel Xeon).", "r²SCAN DFPT permittivity and Born charges with their ground state (8 atoms, 144 k-points, 486-point k-mesh for the density and further k-points of its own for the field's response): 85 s on 16 vCPUs (AMD EPYC).", "HSE06 DFPT permittivity and Born charges with their ground state (8 atoms, 200 k-points, further k-points of its own for the field's response): 3.1 min on 32 vCPUs (Intel Xeon).", "Together these used 3.7 vCPU-hours."]}}